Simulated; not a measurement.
{"formula": "CuSCN", "space_group": "P6_3mc", "property": "effective masses", "method": {"name": "r²SCAN without spin–orbit coupling or phonons, as the bare bands' conductivity masses, averaged over each edge's carriers at 300 K", "program": "The DFT code and BoltzTraP2 26.3.1", "known_error": "In our tests against HSE06 with spin–orbit coupling, r²SCAN's mean masses were 8% off for the electrons of 12 semiconductors and 13% off for the holes of nine, which were mostly too light."}, "notes": ["A carrier's mass is the harmonic mean over directions.", "The distance to the next band is the least at one k-point, among the states within 0.1 eV of the edge.", "Spin–orbit coupling splits a degenerate valence top, and can make the holes' density-of-states mass lighter.", "The remaining notes are on the crystal's structure and ground state.", "r²SCAN puts Cu's and Ag's filled d levels too high, so such a compound's gap is typically 0.6 to 1.1 eV too narrow, and can close."], "values": {"electron_mass_mₑ": 0.86, "electron_masses_by_direction_mₑ": {"in the ab plane": 2.6, "along c": 0.37}, "electron_density_of_states_mass_mₑ": 2.2, "effective_density_of_conduction_states_at_300_K_per_cm3": 8.4e+19, "conduction_bottom_at": "K", "distance_to_the_next_conduction_band_eV": 0.6, "hole_mass_mₑ": 1.1, "hole_masses_by_direction_mₑ": {"in the ab plane": 1.3, "along c": 0.78}, "hole_density_of_states_mass_mₑ": 1.7, "effective_density_of_valence_states_at_300_K_per_cm3": 5.6e+19, "valence_top_at": "Γ", "distance_to_the_next_valence_band_eV": 0.0}, "structure": {"cell": {"a": 3.789, "c": 10.915}, "sites": [["Cu", "2b", "1/3", "2/3", 0], ["C", "2b", "1/3", "2/3", 0.2793], ["N", "2b", "1/3", "2/3", 0.1726], ["S", "2b", "1/3", "2/3", 0.4315]], "relaxed_in": "r²SCAN", "starting_structure": "a calculated one from the Materials Project"}, "ground_state": {"method": "r²SCAN", "program": "dft", "energy_above_hull_meV_per_atom": 286, "magnetic_order": "none"}, "notes_on_the_results": {"notes": ["Two bands meet at the valence top."]}, "run_times": {"this_property": ["r²SCAN single point with band energies (8 atoms, 108 k-points, bands at 48 k-points): 5 s on 4 vCPUs (AMD EPYC).", "r²SCAN single point with band energies, 4 runs (8 atoms, 108 k-points): from 8 s to 11 s (both of those: bands at 320 k-points) on 16 vCPUs, summing to 40 s.", "BoltzTraP2, band interpolation and Boltzmann transport (8 atoms, 5 bands, 480 irreducible k-points): 6 s on 4 vCPUs (AMD EPYC).", "Together these used 11 vCPU-minutes."]}}